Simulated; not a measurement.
{"formula": "Ba4Sb2N", "space_group": "I4/mmm", "property": "plasma frequency and Fermi velocity", "method": {"name": "r²SCAN+rVV10", "program": "The DFT code and BoltzTraP2 26.3.1", "known_error": "In our tests on 28 metals, its plasma frequencies missed the measured ones by 13% in the median and were mostly too high, most of all in the magnets Fe and FeSn, at 1.7 and 2.6 times the measured."}, "notes": ["BoltzTraP2 interpolated the bands from 212 irreducible k-points. The sums over the Fermi surface are at 300 K, without spin–orbit coupling. The plasma frequency is Drude's, unscreened. All electrons are taken to have one mean free path λ, which isn't calculated. Correlations that make electrons heavier are left out.", "These are the figures of the magnetic order that is given, and can change much with that order.", "The remaining notes are on the crystal's structure and ground state.", "r²SCAN+rVV10 can give a metal moments that are too large, or that the real one lacks, and can choose the wrong order."], "caution": "The crystal's structure or ground state is in some doubt; see the notes after the results.", "values": {"plasma_frequency_eV": 2.29, "rms_fermi_velocity_1e5_m_per_s": 4.08, "resistivity_times_mean_free_path_1e-16_ohm_m2": 45.2, "lowest_plasma_frequency_eV": 0.69, "highest_plasma_frequency_eV": 2.76, "resistivity_times_mean_free_path_along_best_axis_1e-16_ohm_m2": 32.1, "resistivity_times_mean_free_path_along_worst_axis_1e-16_ohm_m2": 239, "spin_polarisation_of_current_percent": -72}, "structure": {"cell": {"a": 5.267, "c": 18.321}, "sites": [["Ba", "4c", 0, 0.5, 0], ["Ba", "4e", 0, 0, 0.1694], ["Sb", "4e", 0, 0, 0.3621], ["N", "2a", 0, 0, 0]], "relaxed_in": "r²SCAN+rVV10", "starting_structure": "a calculated one from the Alexandria database"}, "ground_state": {"method": "r²SCAN+rVV10", "program": "dft", "energy_above_hull_meV_per_atom": 85, "magnetic_order": "ferromagnetic", "kind_of_order_is_decided_in_this_method": false}, "notes_on_the_results": {"notes": ["The plasma frequency is 2.76 eV in the ab plane and 0.69 along c, with a root mean square of 2.29.", "The resistivity times λ is 32.1 × 10⁻¹⁶ Ω m² in the ab plane and 239 along c, with a harmonic mean of 45.2.", "The mean plasma frequency is 0.86 eV for the majority spin and 2.12 eV for the minority spin, which add in squares. In these sums the two spins have 0.17 and 0.27 states per eV and atom, with root-mean-square velocities of 2.48 and 4.82 × 10⁵ m/s. With one relaxation time, the current's spin polarisation is 72%, in favour of the minority spin.", "The remaining notes are on the crystal's structure and ground state.", "The magnetic order is undecided, since the lowest states are too close to rank with confidence."]}, "run_times": {"this_property": ["r²SCAN+rVV10 single point with band energies, 5 runs (7 atoms, 392 k-points, spin-polarised): from 11 s (bands at 46 k-points) to 68 s (bands at 320 k-points) on 16 vCPUs, summing to 3.0 min.", "BoltzTraP2, band interpolation and Boltzmann transport, 3 runs (7 atoms, 12 bands): from 5 s (46 irreducible k-points) to 7 s (212 irreducible k-points) on 4 vCPUs (AMD EPYC), summing to 17 s.", "Together these used 49 vCPU-minutes."]}}